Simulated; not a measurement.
{"formula": "Cu3SbSe4", "space_group": "I-42m", "property": "vacancy", "of": {"defect": "Sb vacancy", "ends_as": "Cu on Sb's site beside a vacancy of Cu", "charge": 0}, "method": {"name": "r²SCAN supercell, relaxed in a fixed cell", "program": "dft", "known_error": "In 25 pure metals the vacancy's energy was 0.3 eV from the measured one on average and up to 1.1 eV off; no alloy or metallic compound was checked, and of magnetic compounds only two oxides, whose O vacancies were 0.3 and 0.9 eV too high."}, "notes": ["It is in a supercell of 48 atoms that repeats every 10.6 Å.", "In the compound the chemical potential of Sb is at most its element's, and wherever it is lower, the vacancy costs less by as much.", "The values leave out spin–orbit coupling.", "The remaining notes are on the crystal's structure and ground state.", "r²SCAN puts Cu's and Ag's filled d levels too high, so such a compound's gap is typically 0.6 to 1.1 eV too narrow, and can close."], "caution": "The crystal's structure or ground state is in some doubt; see the notes after the results.", "values": {"formation_energy_with_its_atom_put_in_its_element_eV": 1.23, "the_same_with_no_atom_moved_eV": 2.43, "element_as": "rhombohedral Sb (space group R-3m)", "change_of_net_moment_muB": 0.0}, "structure": {"cell": {"a": 5.665, "c": 11.284}, "sites": [["Cu", "2a", 0, 0, 0], ["Cu", "4d", 0, 0.5, 0.25], ["Sb", "2b", 0, 0, 0.5], ["Se", "8i", 0.2343, 0.2343, 0.1336]], "relaxed_in": "r²SCAN", "starting_structure": "a measured one from the Crystallography Open Database"}, "ground_state": {"method": "r²SCAN", "program": "dft", "energy_above_hull_meV_per_atom": 0, "magnetic_order": "none"}, "notes_on_the_results": {"notes": ["Relaxing moves the nearest atoms: 4 Se by 0.22 Å inwards on average. One Cu atom moves into the empty site and leaves its own, so the defect is an antisite beside a vacancy of Cu. The distances that shorten by 0.4 Å or more, to under 3.6 Å, are 1 Cu–Se from 6.31 to 2.39 Å and 2 Cu–Se from 4.77 to 2.42 Å.", "A learned potential (PET-OMat) gave DFT its first guess, and found no other low minimum by pushing the atoms around this vacancy. The potential also relaxed nearby atoms of other elements into the empty site. Only its lowest result was a further starting structure for DFT, with one Cu moved in from 4.0 Å away. That led to the lowest form. No run began with a new bond between the anions around the site that the Cu left, which might lower the form with the moved Cu. A form with the site still empty could persist behind a barrier, which wasn't calculated. Such a search can miss a still lower form. Also relaxed: the same site from its first guess, 0.78 eV higher (its largest move is Se's 0.18 Å).", "The remaining notes are on the crystal's structure and ground state.", "Learned potentials relaxed some other structures of this formula and put them higher, and DFT didn't calculate them, so one may still be lower."]}, "run_times": {"this_property": ["The learned potential PET-OMat, relaxations of a supercell with a vacancy (47 atoms, 1 defect position): 28 s on 16 vCPUs (AMD EPYC).", "r²SCAN relaxation in a fixed cell, 3 runs (3×3×3 k-mesh, 5 steps): from 2.0 min (47 atoms) to 2.5 min (48 atoms) on 16 vCPUs, summing to 7.1 min.", "r²SCAN single point, 8 runs: from 46 s (8 atoms, 900 k-points) to 10 min (47 atoms, 150 k-points) on 16 vCPUs, summing to 32 min.", "r²SCAN single point (8 atoms, 162 k-points): 24 s on 4 vCPUs (AMD EPYC).", "Together these used 10 vCPU-hours.", "Its runs, timed or not, include those on the perfect crystal, but not any shared ones behind its element's energy.", "Besides those, the learned potential PET-OMat, relaxations with an atom of another element moved into the empty site: 5 min on 16 vCPUs (AMD EPYC), for 64 vacancies at once."]}}